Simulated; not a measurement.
{"formula": "BaNiIr2", "space_group": "R3m", "property": "electric field gradients and quadrupole couplings", "method": {"name": "r²SCAN", "program": "our DFT code", "known_error": "These runs use our DFT code's usual PAW data, as the ground state did."}, "notes": ["The gradients are for atoms at rest. Vzz is the tensor's principal value of largest size. A coupling is the size of eQVzz/h, for the isotope's tabulated quadrupole moment Q (Stone, IAEA, INDC(NDS)-0833, 2021). A site's number counts its element's sites in the structure's order.", "Spin–orbit coupling is left out, which can move the gradients at and beside Ir. In our tests it moved some heavy elements' by next to nothing, and Bi's in Bi₂Se₃ by over half.", "The gradients are those of the magnetic state, whose order, uneven filling of the orbitals or slight distortion can give a site a gradient or an asymmetry that the structure's symmetry forbids. Where it makes a site's atoms differ, the largest is given. An NQR line leaves out the hyperfine field of that order, which would split it.", "The remaining notes are on the crystal's structure and ground state.", "The magnetic orders were compared without spin–orbit coupling, which is strong on Ir, and can change which is lowest.", "r²SCAN can give a metal moments that are too large, or that the real one lacks, and can choose the wrong order."], "caution": "Some of these results are doubtful; see the notes after them.", "values": {"sites": {"Ba": {"Vzz_1e21_V_per_m2": -18.6, "asymmetry": 0.0, "isotope": "137Ba", "quadrupole_coupling_size_MHz": 106, "highest_NQR_line_MHz": 53.1}, "Ni": {"Vzz_1e21_V_per_m2": 3.39, "asymmetry": 0.0, "isotope": "61Ni", "quadrupole_coupling_size_MHz": 13.3, "highest_NQR_line_MHz": 6.64}, "Ir1": {"Vzz_1e21_V_per_m2": 21.6, "asymmetry": 0.0, "Vzz_axis": "along c", "isotope": "191Ir", "quadrupole_coupling_size_MHz": 427, "highest_NQR_line_MHz": 214}, "Ir2": {"Vzz_1e21_V_per_m2": 24.4, "asymmetry": 0.0, "Vzz_axis": "along c", "isotope": "191Ir", "quadrupole_coupling_size_MHz": 481, "highest_NQR_line_MHz": 241}}}, "structure": {"cell": {"a": 4.337, "c": 16.665}, "sites": [["Ba", "3a", 0, 0, 0], ["Ni", "3a", 0, 0, 0.1806], ["Ir", "3a", 0, 0, 0.4926], ["Ir", "3a", 0, 0, 0.8164]], "relaxed_in": "r²SCAN", "starting_structure": "a calculated one from the Alexandria database"}, "ground_state": {"method": "r²SCAN", "program": "our DFT code", "energy_above_hull_meV_per_atom": 65, "magnetic_order": "antiferromagnetic", "kind_of_order_is_decided_in_this_method": false}, "notes_on_the_results": {"notes": ["By Löwdin's projections in our DFT code, Ir1's d orbitals hold 7.92 electrons, and dxy + dx²−y² − (dxz + dyz)/2 − dz² is −0.35, with z along the axis of Vzz; Ir2's d orbitals hold 7.94 electrons, and dxy + dx²−y² − (dxz + dyz)/2 − dz² is −0.32, with z along the axis of Vzz. These counts move charge from anions to cations, so they compare only between sites with like neighbours, and to about 0.03 electron. A positive imbalance makes Vzz more positive, but uneven p orbitals, which aren't counted, often outweigh it.", "The gradient at Ir1 and Ir2 is less sure than the known error says.", "The gradient at Ni is less sure than the known error says. In our repeats of gradients over 0.3 × 10²¹ V/m² that passed our other checks, our DFT code's and VASP's sizes differed by over a quarter at 17 of 48 sites of Ni, against 4% of the sites of most other elements.", "At Ba and Ni, a coarser mesh of k-points may change the gradient by up to a quarter, or by 0.04 × 10²¹ V/m² where it is small.", "The remaining notes are on the crystal's structure and ground state.", "The magnetic order is undecided, since the lowest states are too close to rank with confidence."]}, "run_times": {"this_property": ["Our DFT code, r²SCAN single point with electric field gradients (8 atoms, 2,700 k-points, spin-polarised): 87 s on 16 vCPUs (Intel Xeon).", "Our DFT code, r²SCAN single point with electric field gradients on a coarser k-mesh as a check (8 atoms, 1,323 k-points, spin-polarised): 64 s on 16 vCPUs (Intel Xeon).", "Our DFT code, r²SCAN single point (8 atoms, 1,352 k-points, spin-polarised): 57 s on 16 vCPUs (AMD EPYC).", "Together these used 55 vCPU-minutes."]}}